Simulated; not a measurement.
{"formula": "BaPt2InSn", "space_group": "P2_1/m", "property": "optical response and colour of a metal", "method": {"name": "r²SCAN", "program": "dft", "known_error": "In our tests on 21 metals, its reflectance near 633 nm missed the measured one by 4 percentage points in the median, but by 19 to 28 in copper, TiN and AuAl₂, and in an earlier test by 38 in VN."}, "notes": ["The spectrum is that of independent particles, without local fields or spin–orbit coupling. The free electrons' damping isn't calculated, but taken as 0.1 eV. The transitions between bands are smeared by 0.1 eV, and their lifetimes, which would smooth peaks and dips, are left out.", "A reflectance is a flat surface's at normal incidence, and the colour is that of its mirror reflection in daylight. They and ε are means over polarisations. The film is free-standing and has that mean ε, and the sunlight is AM1.5G. The sphere is far smaller than the wavelength, and a value for a range is a mean over photon energy.", "The lowest plasmon is taken as the first energy at which ε₁ rises through zero with an ε₂ under 2, or under 5 if that zero is sharp. The strongest peak of energy loss can lie far higher. Over 8 eV ε₁ often grazes zero, so the plasmon can be many eV wide, and another zero could have counted. Its energy hasn't been tested against measurement."], "structure": {"cell": {"a": 4.891, "b": 4.713, "c": 10.594, "beta": 92.58}, "sites": [["Ba", "2e", 0.2351, 0.25, 0.2447], ["Pt", "2e", 0.2695, 0.25, 0.633], ["Pt", "2e", 0.8202, 0.25, 0.0034], ["In", "2e", 0.756, 0.25, 0.502], ["Sn", "2e", 0.3058, 0.25, 0.8889]], "relaxed_in": "r²SCAN", "starting_structure": "a calculated one from the Open Quantum Materials Database"}, "values": {"unscreened_plasma_energy_of_free_electrons_eV": 3.84, "least_unscreened_plasma_energy_over_polarisations_eV": 3.17, "polarisation_of_plasmon_and_onset": "in the direction in which the crystal conducts best", "lowest_plasmon_eV": 11.44, "interband_onset_eV": null, "reflectance_percent": {"450 nm": 43, "550 nm": 64, "633 nm": 61, "650 nm": 62}, "permittivity_at_633_nm": {"ε1": -7.6, "ε2": 17}, "interband_ε2": {"0.5 eV": 70, "0.75 eV": 43, "1 eV": 34, "1.25 eV": 26, "1.5 eV": 25, "2 eV": 16, "3 eV": 7.9, "5 eV": 6.0}, "plasmonic_quality_−ε1/ε2_at_633_nm": 0.46, "colour_CIELAB": {"L*": 82, "a*": -5, "b*": 17, "C*": 18}, "sunlight_absorbed_by_an_opaque_piece_percent": 39, "daylight_through_a_10_nm_film_percent": 34, "width_of_hyperbolic_range_eV": 0.0, "absorption_of_a_small_sphere_in_water_um2_per_um3": {"400 to 700 nm": 27, "700 to 1350 nm": 5.3}, "mean_interband_ε2_from_800_to_2500_nm": 37}, "ground_state": {"method": "r²SCAN", "program": "dft", "energy_above_hull_meV_per_atom": 0, "magnetic_order": "none"}, "notes_on_the_results": {"notes": ["The free electrons' plasma energy is 3.84 eV (4.6 along b, 3.6 at 5° from a and 3.2 nearly perpendicular to the ab plane). The plasmon is given for light polarised in the direction in which the crystal conducts best. That polarisation's ε₁ first rises through zero at 4.09 eV, but with an ε₂ of 5.6 that is too damped to count as a plasmon. The lowest zero that is sharp, or has little loss, is the plasmon at 11.44 eV.", "For light polarised in the direction in which the crystal conducts best, the ε₂ of the transitions between bands is already over 1 at 0.3 eV, the lowest energy that is looked at, so no onset is given. A clear window, in which it stays under 1 just above the plasmon, is looked for only where the plasmon lies under 5 eV.", "At 633 nm, depending on the polarisation, the reflectance runs from 56 to 64%, a contrast of 8 points.", "Between 0.5 and 5 eV, a small sphere of it in water absorbs with its most prominent peak at 2.53 eV, where its cross-section for each volume is 41 μm² per μm³ and ε is −3.2 + 4.6i for the polarisation that absorbs most. By 5 eV that cross-section has risen further, to 64. The sphere's plasmon needs ε₁ near −3.5 and a small ε₂.", "From 3.22 eV to 5.98 eV, ε₁ is negative for one polarisation and positive for another, and that is the widest of several such stretches. But to count as hyperbolic it has to be larger in size than ε₂ in both, and no such range is 0.05 eV wide. Within that stretch it comes nearest at 3.56 eV, where ε is −1.3 + 6.7i along b and 1.4 + 5.5i at 9° from c."]}, "run_times": {"this_property": ["r²SCAN single point with independent-particle optics (10 atoms, 252 k-points, 126-point k-mesh for the optics, 175 bands, k·p interpolation between the k-points): 45 s on 16 vCPUs (AMD EPYC)."]}}